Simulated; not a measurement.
{"formula": "C12H14N4O4", "space_group": "P-1", "property": "Bader charges", "method": {"name": "r²SCAN+rVV10, with Bader's analysis of the density", "program": "our DFT code", "known_error": "In our tests on over 100 crystals, our DFT code's and VASP's mean charges of an element differed by 0.01 e in the median, and by about 0.3 e at most, in perchlorates, where our DFT code's match a calculation with all the electrons."}, "notes": ["Sites are numbered by element in the order of the structure's list, and are given only where an element's atoms differ by 0.05 e or more.", "A Bader charge is not an oxidation state: in a salt it's usually smaller, and in an alloy it also counts how the atoms share the space.", "Our own script averages the atoms' charges, and gives any maximum of the density on a bond between two like atoms of a non-metal or metalloid to those atoms."], "caution": "The crystal's structure or ground state is in some doubt; see the notes after the results.", "structure": {"cell": {"a": 6.798, "b": 7.722, "c": 11.6, "alpha": 89.13, "beta": 78.14, "gamma": 80.24}, "sites": [["C", "2i", 0.0081, 0.2207, 0.1231], ["C", "2i", 0.1112, 0.228, -0.006], ["C", "2i", 0.1618, 0.1404, 0.1978], ["C", "2i", 0.2325, 0.6437, 0.4966], ["C", "2i", 0.2737, 0.3442, 0.9832], ["C", "2i", 0.3001, 0.6857, 0.3785], ["C", "2i", 0.348, 0.2259, 0.1766], ["C", "2i", 0.3378, 0.6774, 0.5797], ["C", "2i", 0.4219, 0.2012, 0.5711], ["C", "2i", 0.4366, 0.2673, 0.052], ["C", "2i", 0.4691, 0.7651, 0.3453], ["C", "2i", 0.4826, 0.2467, 0.4506], ["H", "2i", -0.0001, 0.2768, 0.9403], ["H", "2i", 0.0587, 0.6452, 0.8444], ["H", "2i", 0.1157, 0.8553, 0.8643], ["H", "2i", 0.0852, 0.1432, 0.2904], ["H", "2i", 0.0977, 0.5841, 0.5219], ["H", "2i", 0.1817, 0.095, 0.9601], ["H", "2i", 0.2109, 0.0005, 0.1726], ["H", "2i", 0.2019, 0.4752, 0.0194], ["H", "2i", 0.2533, 0.161, 0.394], ["H", "2i", 0.2878, 0.6457, 0.6709], ["H", "2i", 0.3465, 0.3614, 0.8917], ["H", "2i", 0.4508, 0.6477, 0.9476], ["H", "2i", 0.4797, 0.1996, 0.7449], ["H", "2i", 0.5202, 0.1433, 0.008], ["O", "2i", 0.0502, 0.5634, 0.3201], ["O", "2i", 0.1406, 0.0911, 0.5419], ["O", "2i", 0.2056, 0.0813, 0.717], ["O", "2i", 0.256, 0.6839, 0.1874], ["N", "2i", 0.1952, 0.6427, 0.2897], ["N", "2i", 0.2462, 0.1202, 0.613], ["N", "2i", 0.3788, 0.2188, 0.3678], ["N", "2i", 0.4473, 0.263, 0.2539]], "relaxed_in": "r²SCAN+rVV10", "starting_structure": "a measured one from the Crystallography Open Database"}, "values": {"mean_charges_e": {"C": 0.17, "H": 0.08, "O": -0.51, "N": -0.27}, "charges_of_unlike_sites_e": {"C1": 0.03, "C2": 0.02, "C3": -0.01, "C4": 0.01, "C5": 0.02, "C6": 0.3, "C7": 0.67, "C8": 0.02, "C9": 0.31, "C10": 0.02, "C11": 0.04, "C12": 0.55, "H1": 0.03, "H2": 0.0, "H3": 0.03, "H4": 0.02, "H5": 0.13, "H6": -0.01, "H7": 0.06, "H8": 0.01, "H9": 0.5, "H10": 0.12, "H11": 0.0, "H12": 0.05, "H13": 0.15, "H14": 0.01, "N1": 0.33, "N2": 0.31, "N3": -0.91, "N4": -0.8}, "mean_basin_volumes_Å3": {"C": 8.8, "H": 6.1, "O": 15.4, "N": 10.0}}, "ground_state": {"method": "r²SCAN+rVV10", "program": "our DFT code", "energy_above_hull_meV_per_atom": 398, "magnetic_order": "none"}, "notes_on_the_results": {"notes": ["The remaining notes are on the crystal's structure and ground state.", "Its volume ends 9% smaller than in the measured structure from which it began. The calculation leaves out thermal and zero-point expansion.", "In our tests on crystals of molecules, so narrow a gap in r²SCAN+rVV10 was typically 25 to 40% narrower than HSE06's, which may itself be too narrow."]}, "run_times": {"this_property": ["Our DFT code, r²SCAN+rVV10 single point with Bader charges (68 atoms, 80 k-points): 28 s on 16 vCPUs (AMD EPYC)."]}}